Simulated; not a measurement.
{"series": "Binding of I⁻, to give Ga(III) with n × iodide, at a net charge of +3 − n", "what_changes": "the number of ligands, n", "about": "These values are gathered from the members' own records, and the series may have further members that aren't given here. A pair of members is compared in the methods that have both. The methods disagree on it if two put it in opposite orders, each by more than any stated margin, and it's otherwise too close to tell if one is within that margin. Signs are counted likewise. A percentage is null where the mean size is within the margin. Agreement between methods doesn't show that they're right.", "quantities": [{"quantity": "log₁₀ K of binding, with 12 outer waters", "methods_and_checks": ["Single points in def2-TZVPD and SMD water, with any CCSD(T) in a local approximation (DLPNO) and near its basis limit, on B3LYP-D4's structures and vibrations of the lowest forms that a learned potential proposed, at 25 °C. Any CCSD(T) has ωB97M-V's outer waters. All methods share their arrangements, which scatter by about 6 kJ/mol a solute, so small differences between members may be chance. Against 553 binding constants that were measured, or follow from measured constants, ωB97M-V's values with 12 outer waters were 2.5 powers of ten off on average (50% of their mean size), with a mean error of +1.8. The other methods' average misses were: PBE0-D3(BJ) 3.3, r²SCAN-D4 2.9, CCSD(T) 2.5 (on 131). Between like-charged cases that differ only in the ion or the ligand, the 2741 changes were off by 67% of their measured mean size, and 92% of the 1754 of a power of ten or more had the right sign. Within one oxidation state, the 2708 changes were off by 67% of their measured mean size, and 92% of the 1736 of a power of ten or more had the right sign. The check of ωB97M-V, whose marks were 2 powers of ten, 50% and 85%, was missed."], "members": [{"member": "n = 1", "note": "[Ga(H₂O)₆]³⁺ + I⁻ ⇌ [GaI(H₂O)₅]²⁺ + H₂O.", "ωB97M-V": -6.4, "PBE0-D3(BJ)": -6.2, "r²SCAN-D4": -6.5, "CCSD(T)": -4.8}, {"member": "n = 2", "note": "[GaI(H₂O)₅]²⁺ + I⁻ ⇌ [GaI₂(H₂O)₄]⁺ + H₂O.", "ωB97M-V": -5.2, "PBE0-D3(BJ)": -4.1, "r²SCAN-D4": -5.1, "CCSD(T)": -4.1}], "agreement": {"margin": 0.5, "all methods": {"on_each_member's_sign": {"agree": 2, "disagree": 0}, "on_each_pair's_order": {"agree": 1, "disagree": 0}}, "PBE0-D3(BJ) against ωB97M-V": {"on_each_member's_sign": {"agree": 2, "disagree": 0}, "on_each_pair's_order": {"agree": 1, "disagree": 0}, "mean_difference": 0.65, "mean_absolute_difference_as_percent_of_the_mean_size": 11.2, "mean_absolute_difference_in_changes_between_members_as_percent_of_their_mean_size": 75.0}, "r²SCAN-D4 against ωB97M-V": {"on_each_member's_sign": {"agree": 2, "disagree": 0}, "on_each_pair's_order": {"agree": 1, "disagree": 0}, "mean_difference": 0.0, "mean_absolute_difference_as_percent_of_the_mean_size": 1.7, "mean_absolute_difference_in_changes_between_members_as_percent_of_their_mean_size": 16.7}, "CCSD(T) against ωB97M-V": {"on_each_member's_sign": {"agree": 2, "disagree": 0}, "on_each_pair's_order": {"agree": 1, "disagree": 0}, "mean_difference": 1.35, "mean_absolute_difference_as_percent_of_the_mean_size": 23.3, "mean_absolute_difference_in_changes_between_members_as_percent_of_their_mean_size": 41.7}}}, {"quantity": "log₁₀ K of binding, with no outer waters", "methods_and_checks": ["Single points in def2-TZVPD and SMD water, with any CCSD(T) in a local approximation (DLPNO) and near its basis limit, on B3LYP-D4's structures and vibrations of the lowest forms that a learned potential proposed, at 25 °C. Each species' form was chosen by ωB97M-V, allowing for outer waters, and so needn't be its lowest without them, or in another method. Against 553 binding constants that were measured, or follow from measured constants, ωB97M-V's values with no outer waters were 9.3 powers of ten off on average (185% of their mean size), with a mean error of +9.3. The other methods' average misses were: PBE0-D3(BJ) 10.0, r²SCAN-D4 10.1, LC-ωPBE-D3(BJ) 10.4, CCSD(T) 9.1 (on 188). Between like-charged cases that differ only in the ion or the ligand, the 2741 changes were off by 121% of their measured mean size, and 93% of the 1754 of a power of ten or more had the right sign. Within one oxidation state, the 2708 changes were off by 120% of their measured mean size, and 93% of the 1736 of a power of ten or more had the right sign. The check of ωB97M-V, whose marks were 2 powers of ten, 50% and 85%, was missed."], "members": [{"member": "n = 1", "note": "[Ga(H₂O)₆]³⁺ + I⁻ ⇌ [GaI(H₂O)₅]²⁺ + H₂O.", "ωB97M-V": 4.6, "PBE0-D3(BJ)": 5.8, "r²SCAN-D4": 4.7, "LC-ωPBE-D3(BJ)": 5.3, "CCSD(T)": 6.2}, {"member": "n = 2", "note": "[GaI(H₂O)₅]²⁺ + I⁻ ⇌ [GaI₂(H₂O)₄]⁺ + H₂O.", "ωB97M-V": 1.8, "PBE0-D3(BJ)": 3.1, "r²SCAN-D4": 1.9, "LC-ωPBE-D3(BJ)": 2.4, "CCSD(T)": 2.9}], "agreement": {"margin": 0.5, "all methods": {"on_each_member's_sign": {"agree": 2, "disagree": 0}, "on_each_pair's_order": {"agree": 1, "disagree": 0}}, "PBE0-D3(BJ) against ωB97M-V": {"on_each_member's_sign": {"agree": 2, "disagree": 0}, "on_each_pair's_order": {"agree": 1, "disagree": 0}, "mean_difference": 1.25, "mean_absolute_difference_as_percent_of_the_mean_size": 39.1, "mean_absolute_difference_in_changes_between_members_as_percent_of_their_mean_size": 3.6}, "r²SCAN-D4 against ωB97M-V": {"on_each_member's_sign": {"agree": 2, "disagree": 0}, "on_each_pair's_order": {"agree": 1, "disagree": 0}, "mean_difference": 0.1, "mean_absolute_difference_as_percent_of_the_mean_size": 3.1, "mean_absolute_difference_in_changes_between_members_as_percent_of_their_mean_size": 0.0}, "LC-ωPBE-D3(BJ) against ωB97M-V": {"on_each_member's_sign": {"agree": 2, "disagree": 0}, "on_each_pair's_order": {"agree": 1, "disagree": 0}, "mean_difference": 0.65, "mean_absolute_difference_as_percent_of_the_mean_size": 20.3, "mean_absolute_difference_in_changes_between_members_as_percent_of_their_mean_size": 3.6}, "CCSD(T) against ωB97M-V": {"on_each_member's_sign": {"agree": 2, "disagree": 0}, "on_each_pair's_order": {"agree": 1, "disagree": 0}, "mean_difference": 1.35, "mean_absolute_difference_as_percent_of_the_mean_size": 42.2, "mean_absolute_difference_in_changes_between_members_as_percent_of_their_mean_size": 17.9}}}, {"quantity": "the product's shortest bond from the centre to that ligand, in Å", "methods_and_checks": ["B3LYP-D4 in C-PCM water, with no outer waters. Each species' form was chosen by ωB97M-V, allowing for outer waters, and so needn't be its lowest without them, or in another method."], "members": [{"member": "n = 1", "note": "In [GaI(H₂O)₅]²⁺.", "B3LYP-D4": 2.617}, {"member": "n = 2", "note": "In [GaI₂(H₂O)₄]⁺.", "B3LYP-D4": 2.656}]}]}